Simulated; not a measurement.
{"formula": "Ba3Al2P4", "space_group": "C2/c", "property": "orbital make-up of the electronic states", "method": {"name": "r²SCAN+rVV10, with Löwdin's projections of the states", "program": "our DFT code", "known_error": "In our tests on 61 crystals, our DFT code and VASP agreed within 0.05 eV on a centre and 1 point on a share nine times in ten, but another choice of orbitals often changes a share by 10 to 60% of itself, and typically moves a centre by 0.1 eV, or by 0.3 for an early metal's d and 0.7 for a metal's p."}, "notes": ["Our DFT code projects the states on free atoms' orbitals, made orthogonal by Löwdin's method, and our own script averages over energy, so counts and shares are approximate.", "A shell's centre is the mean energy of the middle 80% of its filled states, over all its element's atoms, and its marks are the means around their 10% and 90% points. Its count includes its share of the bonds, so a formally empty shell has one too.", "Energies are from the valence-band top, and states are counted down to −17 eV. A shell may have gaps between its marks, so its centre is a mean and needn't be a level. Weight in a distant band can pull a mark far out, and the centre too.", "The shares of the highest filled and the lowest empty state are means over any states that are degenerate with them. Those within 0.3 eV can differ, since a flatter band nearby can outweigh that state.", "The rest of the states lies in shells that aren't named, such as most elements' outer s, or in no orbital, as between the atoms. Most metals' empty p shells aren't projected on, so their neighbours' counts and shares take in part of that weight.", "The empty d shell of Ba is projected on for the shares, and not for the counts.", "The d shell of Ba is wide enough to take in part of the neighbours' states, so its weight in the filled states can be too high.", "These states are calculated without spin–orbit coupling, which would split Ba 5p.", "The remaining notes are on the crystal's structure and ground state.", "The gap in r²SCAN+rVV10 is typically 20 to 30% too narrow, by our tests."], "caution": "The crystal's structure or ground state is in some doubt; see the notes after the results.", "values": {"filled_shells": {"Ba 5p": {"electrons_per_atom": 6.0, "centre_eV": -13.07, "lower_mark_eV": -13.4, "upper_mark_eV": -12.0}, "Al 3p": {"electrons_per_atom": 1.9, "centre_eV": null, "lower_mark_eV": null, "upper_mark_eV": -1.5}, "P 3p": {"electrons_per_atom": 4.5, "centre_eV": -1.72, "lower_mark_eV": -4.2, "upper_mark_eV": -0.5}}, "shares_within_0.3_eV_of_the_valence_band_top_percent": {"P 3p": 86, "Ba 5d": 7, "Al 3p": 2, "the rest": 5}, "shares_within_0.3_eV_of_the_conduction_band_bottom_percent": {"Ba 5d": 76, "P 3p": 7, "Al 3p": 6, "the rest": 11}, "shares_of_the_highest_filled_state_percent": {"P 3p": 91, "Ba 5d": 3, "Al 3p": 2, "the rest": 4}, "shares_of_the_lowest_empty_state_percent": {"Ba 5d": 82, "Al 3p": 5, "P 3p": 4, "the rest": 9}}, "structure": {"cell": {"a": 13.599, "b": 10.476, "c": 6.998, "beta": 94.86}, "sites": [["Ba", "4e", 0, 0.1005, 0.25], ["Ba", "8f", 0.1282, 0.3703, 0.571], ["Al", "8f", 0.2061, 0.1228, 0.9338], ["P", "8f", 0.1222, 0.3141, 0.0275], ["P", "8f", 0.1689, 0.07, 0.6012]], "relaxed_in": "r²SCAN+rVV10", "starting_structure": "a calculated one from the Open Quantum Materials Database"}, "ground_state": {"method": "r²SCAN+rVV10", "program": "our DFT code", "energy_above_hull_meV_per_atom": 12, "magnetic_order": "none"}, "notes_on_the_results": {"notes": ["Part of Al 3p lies far down, among the s bands, which pull its lower mark down to −10.6 eV, and can pull its centre too, which comes out at −4.86 eV, so neither is given as a value.", "The highest energy at which Ba 5p holds most of the states is −12.54 eV, and the next band begins 1.70 eV above that.", "The remaining notes are on the crystal's structure and ground state.", "The crystal lies 12 meV per atom above another structure of this formula, one from the Materials Project in space group Pnma."]}, "run_times": {"this_property": ["Our DFT code, r²SCAN+rVV10 single point with density of states, 2 runs (18 atoms, 36 k-points, 392-point k-mesh for the density of states): 61 to 62 s each on 16 vCPUs (AMD EPYC).", "Of these, the runs added for the analysis of the shells (methods run: r²SCAN+rVV10) used 17 vCPU-minutes.", "Of these, the runs added for the analysis of the band edges (methods run: r²SCAN+rVV10) used 16 vCPU-minutes.", "A calculation may also rest on runs that weren't added for it."]}}